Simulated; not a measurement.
{"formula": "LiSrScTe3", "space_group": "P2_1/m", "property": "relaxed structure and formation energy", "method": {"name": "r²SCAN+rVV10", "program": "dft"}, "notes": ["DFT took every step of the relaxation. No distortion of lower symmetry was looked for, except any that an order of spins or orbitals brings, so the crystal may be unstable against one.", "The values with spin–orbit coupling rest on a further run, with no atom moved. All the others leave it out.", "The hull is built from a list of measured and predicted phases of these elements, in the same method. Most of those were relaxed by a learned potential and then loosely by DFT, which in a few left the potential's cell as it was.", "In our tests the cohesive energies of 22 transition metals missed by 0.4 eV per atom on average, and a compound carries its elements' errors in proportion.", "A label such as Te1 counts that element's sites, in the structure's order.", "Our list of phases has no other structure of this formula, so none was compared.", "Without spin–orbit coupling, a narrow gap in r²SCAN+rVV10 of a compound of Sb, Te, Hg or Tl can be too wide as well as too narrow.", "With spin–orbit coupling a gap in r²SCAN+rVV10 is usually too narrow, so it needn't be nearer the real one than the gap without."], "caution": "Some of these results are doubtful; see the notes after them.", "structure": {"cell": {"a": 8.112, "b": 4.292, "c": 10.519, "beta": 107.21}, "sites": [["Li", "2e", 0.0862, 0.25, 0.0936], ["Sr", "2e", 0.2621, 0.25, 0.7996], ["Sc", "2e", 0.6906, 0.25, 0.6568], ["Te", "2e", 0.0658, 0.25, 0.344], ["Te", "2e", 0.5674, 0.25, 0.3663], ["Te", "2e", 0.7299, 0.25, 0.9496]], "relaxed_in": "r²SCAN+rVV10", "before_relaxation": {"source": "a calculated one from the Open Quantum Materials Database", "space_group": "P2_1/m", "cell": {"a": 8.319, "b": 4.319, "c": 10.323, "beta": 106.66}, "sites": [["Li", "2e", 0.0871, 0.25, 0.0924], ["Sr", "2e", 0.2394, 0.25, 0.785], ["Sc", "2e", 0.6857, 0.25, 0.6608], ["Te", "2e", 0.08, 0.25, 0.3532], ["Te", "2e", 0.5648, 0.25, 0.362], ["Te", "2e", 0.7372, 0.25, 0.9575]]}}, "values": {"formation_energy_eV_per_atom": -1.544, "energy_above_hull_meV_per_atom": 66, "cohesive_energy_eV_per_atom": 4.09, "band_gap_eV": 0.89, "gap_is_direct": true, "least_direct_gap_eV": 0.89, "density_g_per_cm3": 4.96, "volume_Å3_per_atom": 29.15, "magnetic_order": "none", "formation_energy_with_spin_orbit_eV_per_atom": -1.535, "band_gap_with_spin_orbit_eV": 0.7, "least_direct_gap_with_spin_orbit_eV": 0.7, "dimensions_of_bonding": 3, "is_polar": false, "nearest_neighbours_Å": {"Li–Te": 2.69, "Sc–Te": 2.92, "Sr–Te": 3.32}, "neighbours": {"Li": "4 Te (1 at 2.69, 2 at 2.73 and 1 at 2.84 Å), 2 Li at 2.97 Å and 2 Sc at 3.46 Å [LiTe₄ tetrahedron, angles 100 to 116°]", "Sr": "7 Te at 3.32 to 3.65 Å", "Sc": "6 Te (3 at 2.92, 2 at 2.96 and 1 at 3.00 Å) and 2 Li at 3.46 Å [ScTe₆ octahedron, angles 84 to 98°]", "Te1": "1 Li at 2.69 Å, 2 Sc at 2.92 Å and 2 Sr at 3.40 Å", "Te2": "3 Sc (1 at 2.92 and 2 at 2.96 Å) and 2 Sr at 3.32 Å", "Te3": "3 Li (2 at 2.73 and 1 at 2.84 Å), 1 Sc at 3.00 Å and 3 Sr (2 at 3.39 and 1 at 3.65 Å)"}, "shortest_distances_of_other_pairs_Å": {"Li–Sr": 3.77}, "lowest_mixture_of_other_formulas": [{"formula": "LiScTe2", "space_group": "P-3m1", "share_of_atoms": 0.667, "formation_energy_eV_per_atom": -1.395, "structure_is_from": "OQMD"}, {"formula": "SrTe", "space_group": "Fm-3m", "share_of_atoms": 0.333, "formation_energy_eV_per_atom": -2.04, "structure_is_from": "the Materials Project"}], "energy_above_that_mixture_meV_per_atom": 66, "lower_form_from_a_second_start": {"space_group": "P2_1/m", "cell": {"a": 8.766, "b": 4.323, "c": 9.642, "beta": 105.18}, "sites": [["Li", "2e", 0.0865, 0.25, 0.0908], ["Sr", "2e", 0.2005, 0.25, 0.7485], ["Sc", "2e", 0.6747, 0.25, 0.66], ["Te", "2e", 0.1064, 0.25, 0.3733], ["Te", "2e", 0.555, 0.25, 0.344], ["Te", "2e", 0.7589, 0.25, 0.9741]]}}, "notes_on_the_results": {"notes": ["Through its 4 Te, Li shares edges with 2 Li, 3 Sr and 2 Sc, and corners with 2 Li (Li–Te–Li 104°), 5 Sr and 1 Sc. Through its 7 Te, Sr shares faces with 2 Sr and 1 Sc, edges with 3 Li, 2 Sr and 1 Sc, and corners with 5 Li and 8 Sc. Through its 6 Te, Sc shares a face with 1 Sr, edges with 2 Li, 1 Sr and 4 Sc, and corners with 1 Li and 8 Sr.", "Started from a learned potential's guess instead, DFT relaxes the crystal into another form, with space group P2_1/m and 29.39 Å³ per atom, which is 5 meV per atom lower, and which the energy above the hull doesn't count.", "Neighbours in that form: Li has 4 Te (1 at 2.68, 2 at 2.71 and 1 at 2.80 Å) [LiTe₄ tetrahedron, angles 101 to 115°]. Sr has 7 Te at 3.33 to 3.49 Å. Sc has 6 Te (1 at 2.92, 3 at 2.95 and 2 at 2.96 Å) [ScTe₆ octahedron, angles 86 to 97°]. Te1 has 1 Li at 2.68 Å, 2 Sc at 2.96 Å and 3 Sr (2 at 3.41 and 1 at 3.49 Å). Te2 has 3 Sc at 2.95 Å and 2 Sr at 3.33 Å. Te3 has 3 Li (2 at 2.71 and 1 at 2.80 Å), 1 Sc at 2.92 Å and 2 Sr at 3.38 Å. The shortest Li–Li distance is 2.94 Å, Li–Sc 3.49 Å and Li–Sr 3.69 Å.", "The other values and the later notes are of the crystal, and not of that form.", "The formation energy is relative to bcc Li, fcc Sr (ferromagnetic in r²SCAN+rVV10, unlike the real metal; the moments lower that metal by about 8 meV per Sr atom), hcp Sc (ferromagnetic in r²SCAN+rVV10, unlike the real metal; the moments lower that metal by about 40 meV per Sc atom) and trigonal Te.", "No moments survive from a start with parallel spins.", "The band gap is direct, at Γ."], "on_the_method": {"known_error": "On compounds with a large volume per atom in our tests, it missed measured formation enthalpies by 0.06 eV per atom and volumes by 1.7% on average. Its competing phases and elements may have used any of our builds. Put on one zero, their energies agreed within 0.13 meV per atom in nine of ten, but about one magnetic run in fifty ended in another state."}}, "run_times": {"relaxation_and_ground_state": ["The learned potential PET-MAD, first guess at the structure, which DFT may not use (12 atoms): 18 s on 4 vCPUs (AMD EPYC).", "r²SCAN+rVV10 single point, 3 runs (12 atoms): from 16 s (36 k-points) to 26 s (24 k-points, spin-polarised) on 4 vCPUs (Intel Xeon), summing to 67 s.", "r²SCAN+rVV10 single point, 5 runs (12 atoms): from 5 s (144 k-points) to 14 s (120 k-points) on 16 vCPUs, summing to 49 s.", "r²SCAN+rVV10 relaxation, 3 runs (12 atoms): from 16 s (30 k-points, 5 steps) to 19 s (60 k-points, 6 steps) on 16 vCPUs (Intel Xeon), summing to 53 s.", "r²SCAN+rVV10 single point with band energies (12 atoms, 60 k-points, bands at 132 k-points): 13 s on 16 vCPUs (Intel Xeon).", "r²SCAN+rVV10 single point with band energies (12 atoms, 60 k-points, bands at 11 k-points): 17 s on 4 vCPUs (Intel Xeon).", "r²SCAN+rVV10+SOC single point with band energies, 2 runs (12 atoms, 36 k-points): 15 s (bands at 13 k-points) and 22 s (with a search for the band edges over many further k-points) on 16 vCPUs (Intel Xeon).", "Together these used 47 vCPU-minutes."]}}